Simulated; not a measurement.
{"formula": "Ca2Ti6O11N2", "space_group": "Cm", "property": "refractive index and optical absorption", "method": {"name": "r²SCAN by independent particles, moved to HSE06's gap, without excitons, local fields, phonons or spin–orbit coupling", "program": "dft", "known_error": "In our tests on 54 crystals with direct gaps over 1.2 eV, it missed the refractive index measured below the gap by 3% on average, while Abbe numbers were about a quarter too high, and absorption near the edge was often only half the measured."}, "notes": ["The onsets share the error of HSE06's gap. In our tests on 25 oxides of early transition metals to which it gave 2 to 4 eV, HSE06 missed the measured gap, mostly an edge of absorption, by 0.4 eV on average, and was usually too wide.", "The remaining notes are on the crystal's structure and ground state.", "The gap in r²SCAN is typically 20 to 30% too narrow, by our tests."], "caution": "The crystal's structure or ground state is in some doubt; see the notes after the results.", "structure": {"cell": {"a": 14.825, "b": 3.735, "c": 9.498, "beta": 101.16}, "sites": [["Ca", "2a", 0, 0, 0], ["Ca", "2a", 0.0825, 0, 0.5376], ["Ti", "2a", 0.3088, 0, 0.0493], ["Ti", "2a", 0.3665, 0, 0.3762], ["Ti", "2a", 0.4213, 0, 0.6986], ["Ti", "2a", 0.6588, 0, 0.8742], ["Ti", "2a", 0.6915, 0, 0.2405], ["Ti", "2a", 0.7686, 0, 0.555], ["O", "2a", 0.1735, 0, 0.9176], ["O", "2a", 0.2285, 0, 0.2306], ["O", "2a", 0.2845, 0, 0.5771], ["O", "2a", 0.3793, 0, 0.9221], ["O", "2a", 0.4074, 0, 0.2063], ["O", "2a", 0.5326, 0, 0.8315], ["O", "2a", 0.5893, 0, 0.1073], ["O", "2a", 0.6499, 0, 0.4153], ["O", "2a", 0.6758, 0, 0.6935], ["O", "2a", 0.7703, 0, 0.0481], ["O", "2a", 0.8881, 0, 0.706], ["N", "2a", 0.4688, 0, 0.5328], ["N", "2a", 0.8249, 0, 0.3929]], "relaxed_in": "r²SCAN", "starting_structure": "a calculated one from the Materials Project"}, "values": {"refractive_index_at_long_wavelengths": 2.23, "electronic_permittivity": 4.97, "refractive_index_at_589_nm": 2.32, "refractive_index_at_589_nm_by_polarisation": {"at 3° from a": 2.22, "along b": 2.3, "nearly perpendicular to the ab plane": 2.42}, "birefringence_at_long_wavelengths": 0.172, "birefringence_at_589_nm": 0.201, "abbe_number": 19, "onset_of_direct_absorption_at_1_per_μm_eV": 3.95, "onset_above_band_gap_eV": 0.57, "onset_of_direct_absorption_at_10_per_μm_eV": 4.21, "direct_absorption_at_589_nm_per_μm": 0, "efficiency_of_an_ideal_solar_cell_0.5_μm_thick_by_direct_absorption_percent": 0.2}, "ground_state": {"method": "r²SCAN", "program": "dft", "energy_above_hull_meV_per_atom": 88, "magnetic_order": "none"}, "notes_on_the_results": {"notes": ["Every transition is moved up by 1.02 eV, which makes the least direct gap 3.48 eV, as in HSE06. The band gap in HSE06 is 3.37 eV, and without phonons nothing is absorbed between the two.", "The transition across r²SCAN's least direct gap, at Γ, is forbidden or nearly so: its Kane energy 2|p|²/m is under 0.01 eV. The first transition at that point whose mean Kane energy is 1 eV or more lies 2.14 eV higher.", "Direct absorption that is under 1 per μm, but can still matter in a thick piece, begins at the least direct gap of 3.48 eV.", "Some polarisation reaches 1 per μm at 3.92 eV, and at 4.09 eV all of them do, a spread of 0.16 eV. The first polarisation lies along b and the last at 9° from c, 90° apart.", "Up to 10 eV, the mean ε₂, smoothed by 0.1 eV, has peaks of 7.6 at 6.0 eV and 6.0 at 8.1 eV.", "The remaining notes are on the crystal's structure and ground state.", "The crystal's relaxation moved far from the starting structure.", "Another structure of this formula, one from the Materials Project in space group Cm too but with its atoms arranged differently, lies 19 meV per atom below the crystal."]}, "run_times": {"this_property": ["HSE06 single point with band energies (21 atoms, 36 k-points, bands at 4 k-points): 33 s on 16 vCPUs (Intel Xeon).", "r²SCAN single point with independent-particle optics (21 atoms, 81 k-points, 183 bands, k·p interpolation between the k-points): 3.6 min on 4 vCPUs (Intel Xeon).", "r²SCAN single point with independent-particle optics (21 atoms, 81 k-points, 1 k-point for the optics, 70 empty bands): 96 s on 4 vCPUs (Intel Xeon).", "Together these used 30 vCPU-minutes."]}}